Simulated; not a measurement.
{"formula": "YCuZnP2", "space_group": "P3m1", "property": "second-order optical susceptibility", "method": {"name": "r²SCAN perturbation theory to third order, for the electrons at low frequency with the ions held", "program": "The DFT code, with our own scripts for the figures over directions", "known_error": "The error of these figures isn't known, since our tests against measurement counted no such run."}, "notes": ["The response has local fields but no excitons, and keeps r²SCAN's own gap, which is about 0.2 eV on its k-mesh, though a mesh can miss the band edges.", "Copper's filled 3d levels lie too high in r²SCAN, which often makes the gap far too narrow, so the electrons' response may be several times too large."], "caution": "Some of these results are doubtful; see the notes after them.", "values": {"powder_d_pm_per_V": null, "largest_d_with_pump_and_harmonic_polarised_alike_pm_per_V": null}, "structure": {"cell": {"a": 3.954, "c": 6.54}, "sites": [["Y", "1a", 0, 0, 0], ["Cu", "1b", "1/3", "2/3", 0.3443], ["Zn", "1c", "2/3", "1/3", 0.6078], ["P", "1b", "1/3", "2/3", 0.7277], ["P", "1c", "2/3", "1/3", 0.2415]], "relaxed_in": "r²SCAN", "starting_structure": "a calculated one from the Materials Project"}, "ground_state": {"method": "r²SCAN", "program": "dft", "energy_above_hull_meV_per_atom": 0, "magnetic_order": "none"}, "notes_on_the_results": {"notes": ["This run failed a check, so its figures are only in these notes, as calculated, and aren't given as values. In r²SCAN the gap is only 0.18 eV, under our limit of 0.3 eV, below which a response of third order may be far off.", "d = χ⁽²⁾/2 in pm/V, with x along a and z along c: d₂₂ = −127, d₃₁ = +95.6, d₃₃ = −49.4, and symmetry gives the rest.", "Kurtz and Perry's root mean square over orientations, as for a powder, is 125 pm/V. With the pump and its harmonic polarised alike, d reaches 191 pm/V, at θ = 67° from z and φ = 30° from x.", "The electrons' refractive index at low frequency is 3.894 for light polarised across c and 4.057 along it. Miller's ratio, the powder's d over the cube of the mean susceptibility of 14.6, is 0.040 pm/V. The run bounds its own numerical error at 0.81 pm/V in an entry of d.", "The remaining notes are on the crystal's structure and ground state.", "In r²SCAN, a gap as narrow as this crystal's is often half the real one, or less."]}, "run_times": {"this_property": ["r²SCAN DFPT Raman tensors and χ⁽²⁾ with their ground state (5 atoms, 144 k-points, 3,179-point k-mesh for the density and further k-points of its own for the field's response): 4.0 min on 16 vCPUs (AMD EPYC)."]}}